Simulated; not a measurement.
{"formula": "Mn3Fe2Si3", "space_group": "P6_3/mcm", "property": "shifts of the vibrations at Γ with pressure", "method": {"name": "harmonic modes at Γ, from force constants by displacements in r²SCAN, in cells with 2% less and more volume, with the shape and atoms relaxed, in the same magnetic order", "program": "The DFT code, with our own scripts for the modes and their slopes", "known_error": "In our only test on a metal, Sb, the slope was nearly twice the measured one, while in 14 insulators without moments, half of 62 measured slopes, all under 10 cm⁻¹ per GPa, were met within 0.4."}, "notes": ["A Grüneisen parameter is −d ln ν/d ln V, and a slope is that times the frequency over the bulk modulus, both at zero pressure and 0 K.", "In our tests, two codes' Grüneisen parameters differed by up to 0.15 for lines above 170 cm⁻¹, and mostly by up to 0.4 for those from 90 to 150, and none under 90 was compared. For a line near 90 cm⁻¹ that pressure softens fast, they were −5.9 and −4.4.", "In our tests on 20 non-magnetic metals in r²SCAN, 1.5 times the k-points along each axis changed the highest line's Grüneisen parameter by 3% or less in 18, and by 10 and 14% in the other two.", "The k-points can move a metal's low modes far: in our tests a denser mesh raised one by half in one metal, and made a large imaginary one real in another.", "The remaining notes are on the crystal's structure and ground state.", "r²SCAN can give a metal moments that are too large, or that the real one lacks, and can choose the wrong order.", "r²SCAN's large moments on Mn made several metals' volumes over 5% too large in our tests."], "caution": "Some of these results are doubtful; see the notes after them.", "values": {"highest_mode_slope_cm-1_per_GPa": 4.8, "highest_mode_gruneisen_parameter": 1.8, "least_gruneisen_parameter_of_modes_from_50_cm-1": 1.2, "modes": [{"frequency_cm-1": 119, "symmetry": "E1g", "allowed_in": "Raman", "gruneisen_parameter": 1.4, "slope_cm-1_per_GPa": 1.1, "kinetic_energy_and_motion": "Mn 81%"}, {"frequency_cm-1": 147, "symmetry": "B1g", "allowed_in": "neither Raman nor infrared", "gruneisen_parameter": 1.2, "slope_cm-1_per_GPa": 1.1, "kinetic_energy_and_motion": "Fe 100%"}, {"frequency_cm-1": 149, "symmetry": "A2u", "allowed_in": "infrared", "gruneisen_parameter": 1.9, "slope_cm-1_per_GPa": 1.8, "kinetic_energy_and_motion": "Fe 51%, Mn 47%"}, {"frequency_cm-1": 152, "symmetry": "E2g", "allowed_in": "Raman", "gruneisen_parameter": 1.2, "slope_cm-1_per_GPa": 1.1, "kinetic_energy_and_motion": "Mn 92%"}, {"frequency_cm-1": 157, "symmetry": "E2u", "allowed_in": "neither Raman nor infrared", "gruneisen_parameter": 1.4, "slope_cm-1_per_GPa": 1.3, "kinetic_energy_and_motion": "Mn 71%, Si 24%"}, {"frequency_cm-1": 163, "symmetry": "B1u", "allowed_in": "neither Raman nor infrared", "gruneisen_parameter": 1.8, "slope_cm-1_per_GPa": 1.8, "kinetic_energy_and_motion": "Mn 86%"}, {"frequency_cm-1": 178, "symmetry": "A2g", "allowed_in": "neither Raman nor infrared", "gruneisen_parameter": 1.31, "slope_cm-1_per_GPa": 1.4, "kinetic_energy_and_motion": "Mn 73%, Si 21%"}, {"frequency_cm-1": 182, "symmetry": "B2g", "allowed_in": "neither Raman nor infrared", "gruneisen_parameter": 2.32, "slope_cm-1_per_GPa": 2.6, "kinetic_energy_and_motion": "Mn 83%, Si 17%"}, {"frequency_cm-1": 185, "symmetry": "E1u", "allowed_in": "infrared", "gruneisen_parameter": 1.37, "slope_cm-1_per_GPa": 1.6, "kinetic_energy_and_motion": "Mn 53%, Fe 37%"}, {"frequency_cm-1": 193, "symmetry": "E2g", "allowed_in": "Raman", "gruneisen_parameter": 1.57, "slope_cm-1_per_GPa": 1.9, "kinetic_energy_and_motion": "Mn 50%, Fe 39%"}, {"frequency_cm-1": 193, "symmetry": "A1g", "allowed_in": "Raman", "gruneisen_parameter": 2.44, "slope_cm-1_per_GPa": 2.9, "kinetic_energy_and_motion": "Mn 89%"}, {"frequency_cm-1": 207, "symmetry": "B2u", "allowed_in": "neither Raman nor infrared", "gruneisen_parameter": 1.78, "slope_cm-1_per_GPa": 2.3, "kinetic_energy_and_motion": "Mn 87%"}, {"frequency_cm-1": 221, "symmetry": "E2u", "allowed_in": "neither Raman nor infrared", "gruneisen_parameter": 1.78, "slope_cm-1_per_GPa": 2.5, "kinetic_energy_and_motion": "Fe 91%; stretches Fe–Si"}, {"frequency_cm-1": 233, "symmetry": "E1g", "allowed_in": "Raman", "gruneisen_parameter": 1.4, "slope_cm-1_per_GPa": 2.0, "kinetic_energy_and_motion": "Fe 72%"}, {"frequency_cm-1": 238, "symmetry": "E1u", "allowed_in": "infrared", "gruneisen_parameter": 1.74, "slope_cm-1_per_GPa": 2.6, "kinetic_energy_and_motion": "Mn 81%"}, {"frequency_cm-1": 243, "symmetry": "E2g", "allowed_in": "Raman", "gruneisen_parameter": 1.69, "slope_cm-1_per_GPa": 2.6, "kinetic_energy_and_motion": "Fe 54%, Mn 39%"}, {"frequency_cm-1": 277, "symmetry": "A2u", "allowed_in": "infrared", "gruneisen_parameter": 1.48, "slope_cm-1_per_GPa": 2.6, "kinetic_energy_and_motion": "Si 75%, Fe 18%; stretches Mn–Si and Fe–Si"}, {"frequency_cm-1": 283, "symmetry": "E2u", "allowed_in": "neither Raman nor infrared", "gruneisen_parameter": 1.54, "slope_cm-1_per_GPa": 2.7, "kinetic_energy_and_motion": "Si 76%, Mn 20%; stretches Mn–Si"}, {"frequency_cm-1": 323, "symmetry": "E1g", "allowed_in": "Raman", "gruneisen_parameter": 2.02, "slope_cm-1_per_GPa": 4.1, "kinetic_energy_and_motion": "Si 73%, Fe 22%; stretches Fe–Si and Mn–Si"}, {"frequency_cm-1": 324, "symmetry": "B2g", "allowed_in": "neither Raman nor infrared", "gruneisen_parameter": 2.63, "slope_cm-1_per_GPa": 5.3, "kinetic_energy_and_motion": "Si 83%, Mn 17%; stretches Mn–Si"}, {"frequency_cm-1": 325, "symmetry": "A2g", "allowed_in": "neither Raman nor infrared", "gruneisen_parameter": 1.26, "slope_cm-1_per_GPa": 2.6, "kinetic_energy_and_motion": "Fe 56%, Si 22%, Mn 22%"}, {"frequency_cm-1": 353, "symmetry": "B1u", "allowed_in": "neither Raman nor infrared", "gruneisen_parameter": 1.33, "slope_cm-1_per_GPa": 2.9, "kinetic_energy_and_motion": "Si 47%, Fe 43%; stretches Mn–Si"}, {"frequency_cm-1": 378, "symmetry": "A1g", "allowed_in": "Raman", "gruneisen_parameter": 1.36, "slope_cm-1_per_GPa": 3.2, "kinetic_energy_and_motion": "Si 89%; stretches Mn–Si"}, {"frequency_cm-1": 382, "symmetry": "E1u", "allowed_in": "infrared", "gruneisen_parameter": 1.41, "slope_cm-1_per_GPa": 3.4, "kinetic_energy_and_motion": "Si 84%, Mn 16%; stretches Mn–Si"}, {"frequency_cm-1": 386, "symmetry": "E2g", "allowed_in": "Raman", "gruneisen_parameter": 1.52, "slope_cm-1_per_GPa": 3.6, "kinetic_energy_and_motion": "Si 94%; stretches Fe–Si"}, {"frequency_cm-1": 391, "symmetry": "B1u", "allowed_in": "neither Raman nor infrared", "gruneisen_parameter": 1.7, "slope_cm-1_per_GPa": 4.1, "kinetic_energy_and_motion": "Fe 57%, Si 40%; stretches Mn–Si and Fe–Si"}, {"frequency_cm-1": 405, "symmetry": "E2g", "allowed_in": "Raman", "gruneisen_parameter": 1.36, "slope_cm-1_per_GPa": 3.4, "kinetic_energy_and_motion": "Si 81%, Mn 19%; stretches Mn–Si"}, {"frequency_cm-1": 409, "symmetry": "E1u", "allowed_in": "infrared", "gruneisen_parameter": 1.71, "slope_cm-1_per_GPa": 4.4, "kinetic_energy_and_motion": "Si 77%, Fe 18%; stretches Fe–Si"}, {"frequency_cm-1": 421, "symmetry": "B2u", "allowed_in": "neither Raman nor infrared", "gruneisen_parameter": 1.56, "slope_cm-1_per_GPa": 4.1, "kinetic_energy_and_motion": "Si 87%; stretches Fe–Si"}, {"frequency_cm-1": 429, "symmetry": "A2g", "allowed_in": "neither Raman nor infrared", "gruneisen_parameter": 1.8, "slope_cm-1_per_GPa": 4.8, "kinetic_energy_and_motion": "Si 57%, Fe 38%; stretches Fe–Si"}], "bulk_modulus_GPa": 160, "percent_change_of_axes_for_1_percent_of_volume": {"a": 0.33, "c": 0.34}}, "structure": {"cell": {"a": 6.919, "c": 4.702}, "sites": [["Mn", "6g", 0.2384, 0, 0.25], ["Fe", "4d", "1/3", "2/3", 0], ["Si", "6g", 0.5978, 0, 0.25]], "relaxed_in": "r²SCAN", "starting_structure": "a calculated one from the Open Quantum Materials Database"}, "ground_state": {"method": "r²SCAN", "program": "dft", "energy_above_hull_meV_per_atom": 0, "magnetic_order": "ferromagnetic"}, "notes_on_the_results": {"notes": ["If it's really a metal, free electrons largely hide the infrared lines.", "A separate calculation of its harmonic spectrum, by frozen waves, found no imaginary mode at its own wavevectors."]}, "run_times": {"this_property": ["r²SCAN relaxation in a fixed cell, 5 runs (16 atoms, 539 k-points, spin-polarised): from 50 s (2 steps) to 74 s (3 steps) on 16 vCPUs (AMD EPYC), summing to 5.2 min.", "r²SCAN finite-difference Γ-point phonons with their ground state, 3 runs (16 atoms, 539 k-points, spin-polarised): 8.6 to 9.3 min each on 16 vCPUs (AMD EPYC), summing to 27 min.", "Together these used 8.5 vCPU-hours."]}}